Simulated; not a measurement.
{"formula": "SrGa2(P2O7)2", "space_group": "P-1", "property": "electric field gradients and quadrupole couplings", "method": {"name": "r²SCAN", "program": "dft", "known_error": "In our tests on 74 crystals, 83 quadrupole couplings of various elements lay typically 10% from the measured ones, and within 25% four times in five, though small ones can be far off."}, "notes": ["The gradients are for atoms at rest. Vzz is the tensor's principal value of largest size. A coupling is the size of eQVzz/h, for the isotope's tabulated quadrupole moment Q (Stone, IAEA, INDC(NDS)-0833, 2021). A site's number counts its element's sites in the structure's order.", "The remaining notes are on the crystal's structure and ground state.", "The gap in r²SCAN is typically 20 to 30% too narrow, by our tests."], "caution": "Some of these results are doubtful; see the notes after them.", "values": {"sites": {"Sr": {"Vzz_1e21_V_per_m2": 10.4, "asymmetry": 0.85, "isotope": "87Sr", "quadrupole_coupling_size_MHz": 76.7, "highest_NQR_line_MHz": 12.0}, "Ga1": {"Vzz_1e21_V_per_m2": -4.39, "asymmetry": 0.73, "Vzz_axis": "towards a neighbouring O", "isotope": "69Ga", "quadrupole_coupling_size_MHz": 18.1, "highest_NQR_line_MHz": 9.84}, "Ga2": {"Vzz_1e21_V_per_m2": 6.13, "asymmetry": 0.42, "Vzz_axis": "towards a neighbouring O", "isotope": "69Ga", "quadrupole_coupling_size_MHz": 25.3, "highest_NQR_line_MHz": 13.0}, "P1": {"Vzz_1e21_V_per_m2": 4.33, "asymmetry": 0.62}, "P2": {"Vzz_1e21_V_per_m2": 5.38, "asymmetry": 0.36}, "O1": {"Vzz_1e21_V_per_m2": 10.8, "asymmetry": 0.4, "isotope": "17O", "quadrupole_coupling_size_MHz": 6.71, "highest_NQR_line_MHz": 1.96}, "O2": {"Vzz_1e21_V_per_m2": 9.76, "asymmetry": 0.61, "isotope": "17O", "quadrupole_coupling_size_MHz": 6.04, "highest_NQR_line_MHz": 1.71}, "O3": {"Vzz_1e21_V_per_m2": 9.41, "asymmetry": 0.47, "isotope": "17O", "quadrupole_coupling_size_MHz": 5.83, "highest_NQR_line_MHz": 1.68}, "O4": {"Vzz_1e21_V_per_m2": 13.7, "asymmetry": 0.47, "isotope": "17O", "quadrupole_coupling_size_MHz": 8.5, "highest_NQR_line_MHz": 2.45}, "O5": {"Vzz_1e21_V_per_m2": 10.5, "asymmetry": 0.27, "isotope": "17O", "quadrupole_coupling_size_MHz": 6.48, "highest_NQR_line_MHz": 1.92}, "O6": {"Vzz_1e21_V_per_m2": 11.1, "asymmetry": 0.25, "isotope": "17O", "quadrupole_coupling_size_MHz": 6.84, "highest_NQR_line_MHz": 2.03}, "O7": {"Vzz_1e21_V_per_m2": 9.08, "asymmetry": 0.66, "isotope": "17O", "quadrupole_coupling_size_MHz": 5.62, "highest_NQR_line_MHz": 1.57}}}, "structure": {"cell": {"a": 4.741, "b": 7.08, "c": 7.732, "alpha": 90.03, "beta": 87.32, "gamma": 73.15}, "sites": [["Sr", "1a", 0, 0, 0], ["Ga", "1b", 0, 0, 0.5], ["Ga", "1e", 0.5, 0.5, 0], ["P", "2i", 0.0362, 0.3766, 0.2434], ["P", "2i", 0.384, 0.2342, 0.6961], ["O", "2i", 0.0961, 0.1836, 0.3372], ["O", "2i", 0.117, 0.6453, 0.9235], ["O", "2i", 0.1777, 0.103, 0.7008], ["O", "2i", 0.1912, 0.4525, 0.6455], ["O", "2i", 0.317, 0.4319, 0.2072], ["O", "2i", 0.3748, 0.8154, 0.4429], ["O", "2i", 0.4896, 0.2433, 0.8809]], "relaxed_in": "r²SCAN", "starting_structure": "a guess, made by putting other elements into another crystal's structure, and relaxing or resizing it with learned potentials"}, "ground_state": {"method": "r²SCAN", "program": "dft", "energy_above_hull_meV_per_atom": 0, "magnetic_order": "none"}, "notes_on_the_results": {"notes": ["By Löwdin's projections, Ga1's p orbital along the axis of Vzz holds 0.42 electrons, and the two across it 0.41 each on average; Ga2's p orbital along the axis of Vzz holds 0.41 electrons, and the two across it 0.42 each on average. These counts move charge from anions to cations, so they compare only between sites with like neighbours, and to about 0.03 electron. In our tests an imbalance of under 0.2 electron followed the gradient poorly.", "Where the asymmetry is near 1, Vzz's sign and axis say little."]}, "run_times": {"this_property": ["r²SCAN single point with electric field gradients (21 atoms, 162 k-points): 11 s on 16 vCPUs (AMD EPYC).", "r²SCAN single point (21 atoms, 162 k-points): 13 s on 16 vCPUs (AMD EPYC).", "Together these used 6.4 vCPU-minutes."]}}